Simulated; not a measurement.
{"formula": "BiTiAsO5", "space_group": "P-1", "property": "band gap", "method": {"name": "HSE06, without phonons or spin–orbit coupling, but for the values that name the coupling", "program": "dft", "known_error": "In our tests on 25 oxides of early transition metals to which it gave 2 to 4 eV, HSE06 missed the measured gap, mostly an edge of absorption, by 0.4 eV on average, and was usually too wide."}, "notes": ["HSE06's band edges were sought on its k-mesh, at points where the ground state's bands lie at or near their edges, and where its own levels pointed to a narrower gap. So a place that symmetry doesn't fix is usually taken from those bands, and is only rough.", "The change that spin–orbit coupling makes to the gap is from HSE06 made self-consistent with it.", "Coordinates of k are in the reciprocal axes of the conventional cell."], "caution": "The crystal's structure or ground state is in some doubt; see the notes after the results.", "structure": {"cell": {"a": 5.085, "b": 6.708, "c": 7.444, "alpha": 69.3, "beta": 77.16, "gamma": 70.77}, "sites": [["Bi", "2i", 0.0667, 0.1798, 0.2544], ["Ti", "2i", 0.348, 0.1609, 0.6421], ["As", "2i", 0.3179, 0.6083, 0.1881], ["O", "2i", 0.0458, 0.8285, 0.2552], ["O", "2i", 0.2241, 0.3817, 0.3764], ["O", "2i", 0.2727, 0.949, 0.5059], ["O", "2i", 0.3967, 0.3892, 0.7142], ["O", "2i", 0.4817, 0.9325, 0.8399]], "relaxed_in": "r²SCAN+rVV10", "starting_structure": "a calculated one from the Open Quantum Materials Database"}, "values": {"band_gap_eV": 3.4, "gap_type": "indirect", "valence_top_at": "near k = (0.1, 0.43, −0.03)", "conduction_bottom_at": "near k = (0.42, 0.39, 0.62)", "least_direct_gap_eV": 3.72, "least_direct_gap_at": "zone-boundary point k = (0.5, 0, 0.5)", "band_gap_with_spin_orbit_eV": 3.29, "least_direct_gap_with_spin_orbit_eV": 3.6}, "ground_state": {"method": "r²SCAN+rVV10", "program": "dft", "energy_above_hull_meV_per_atom": 73, "band_gap_eV": 2.54, "band_gap_with_spin_orbit_eV": 2.45, "magnetic_order": "none"}, "notes_on_the_results": {"notes": ["The remaining notes are on the crystal's structure and ground state.", "Started from a learned potential's guess instead, DFT relaxes the crystal into another form, with space group P-1 and 13.48 Å³ per atom, which is 25 meV per atom lower, and which the energy above the hull doesn't count."]}, "run_times": {"this_property": ["HSE06 single point with band energies, 2 runs (16 atoms): 7 s (18 k-points, bands at 2 k-points) and 23 s (48 k-points, bands at 7 k-points) on 16 vCPUs (AMD EPYC).", "HSE06+SOC single point with band energies (16 atoms, 18 k-points, bands at 2 k-points): 98 s on 16 vCPUs (AMD EPYC).", "Together these used 34 vCPU-minutes."]}}